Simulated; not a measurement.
{"formula": "Y2Pt9Cu", "space_group": "P4/mmm", "property": "Bader charges", "method": {"name": "r²SCAN, with Bader's analysis of the density", "program": "our DFT code", "known_error": "In our tests on over 100 crystals, our DFT code's and VASP's mean charges of an element differed by 0.01 e in the median, and by about 0.3 e at most, in perchlorates, where our DFT code's match a calculation with all the electrons."}, "notes": ["Sites are numbered by element in the order of the structure's list, and are given only where an element's atoms differ by 0.05 e or more.", "A Bader charge is not an oxidation state: in a salt it's usually smaller, and in an alloy it also counts how the atoms share the space.", "Our own script averages the atoms' charges, and gives any maximum of the density on a bond between two like atoms of a non-metal or metalloid to those atoms.", "Electrons between the atoms, as in an electride, count as an atom's unless the density has a maximum there.", "The values leave out spin–orbit coupling."], "values": {"mean_charges_e": {"Y": 1.8, "Pt": -0.45, "Cu": 0.48}, "charges_of_unlike_sites_e": {"Pt1": -0.14, "Pt2": -0.58, "Pt3": -0.61, "Pt4": -0.39}, "mean_basin_volumes_Å3": {"Y": 12.0, "Pt": 17.9, "Cu": 10.2}}, "structure": {"cell": {"a": 4.04, "c": 11.983}, "sites": [["Y", "2g", 0, 0, 0.3259], ["Pt", "1c", 0.5, 0.5, 0], ["Pt", "2e", 0, 0.5, 0.5], ["Pt", "2h", 0.5, 0.5, 0.3268], ["Pt", "4i", 0, 0.5, 0.1519], ["Cu", "1a", 0, 0, 0]], "relaxed_in": "r²SCAN", "starting_structure": "a calculated one from the Alexandria database"}, "ground_state": {"method": "r²SCAN", "program": "our DFT code", "energy_above_hull_meV_per_atom": 32, "magnetic_order": "none"}, "run_times": {"this_property": ["Our DFT code, r²SCAN single point with Bader charges (12 atoms, 432 k-points): 61 s on 4 vCPUs (Intel Xeon)."]}}